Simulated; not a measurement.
{"formula": "MnPd4Al3", "space_group": "R-3m", "property": "optical response and colour of a metal", "method": {"name": "r²SCAN", "program": "dft", "known_error": "In our tests on 21 metals, its reflectance near 633 nm missed the measured one by 4 percentage points in the median, but by 19 to 28 in copper, TiN and AuAl₂, and in an earlier test by 38 in VN."}, "notes": ["The spectrum is that of independent particles, without local fields or spin–orbit coupling. The free electrons' damping isn't calculated, but taken as 0.1 eV. The transitions between bands are smeared by 0.1 eV, and their lifetimes, which would smooth peaks and dips, are left out.", "A reflectance is a flat surface's at normal incidence, and the colour is that of its mirror reflection in daylight. They and ε are means over polarisations. The film is free-standing and has that mean ε, and the sunlight is AM1.5G. The sphere is far smaller than the wavelength, and a value for a range is a mean over photon energy.", "These are the figures of the magnetic order that is given, and can change much with that order. The plasma energy and colour can be far off if the moments are false.", "The lowest plasmon is taken as the first energy at which ε₁ rises through zero with an ε₂ under 2, or under 5 if that zero is sharp. The strongest peak of energy loss can lie far higher. Over 8 eV ε₁ often grazes zero, so the plasmon can be many eV wide, and another zero could have counted. Its energy hasn't been tested against measurement.", "The remaining notes are on the crystal's structure and ground state.", "r²SCAN can give a metal moments that are too large, or that the real one lacks, and can choose the wrong order."], "structure": {"cell": {"a": 4.334, "c": 21.242}, "sites": [["Mn", "3a", 0, 0, 0], ["Pd", "6c", 0, 0, 0.1278], ["Pd", "6c", 0, 0, 0.3782], ["Al", "3b", 0, 0, 0.5], ["Al", "6c", 0, 0, 0.2516]], "relaxed_in": "r²SCAN", "starting_structure": "a calculated one from the Alexandria database"}, "values": {"unscreened_plasma_energy_of_free_electrons_eV": 6.48, "least_unscreened_plasma_energy_over_polarisations_eV": 5.5, "polarisation_of_plasmon_and_onset": "across c", "lowest_plasmon_eV": 17.2, "interband_onset_eV": null, "reflectance_percent": {"450 nm": 37, "550 nm": 50, "633 nm": 59, "650 nm": 62}, "permittivity_at_633_nm": {"ε1": -5.9, "ε2": 7.5}, "interband_ε2": {"0.5 eV": 57, "0.75 eV": 25, "1 eV": 14, "1.25 eV": 7.5, "1.5 eV": 5.4, "2 eV": 7.1, "3 eV": 6.4, "5 eV": 7.2}, "plasmonic_quality_−ε1/ε2_at_633_nm": 0.79, "colour_CIELAB": {"L*": 77, "a*": 1, "b*": 14, "C*": 14}, "sunlight_absorbed_by_an_opaque_piece_percent": 31, "daylight_through_a_10_nm_film_percent": 46, "width_of_hyperbolic_range_eV": 0.0, "absorption_of_a_small_sphere_in_water_um2_per_um3": {"400 to 700 nm": 32, "700 to 1350 nm": 4.1}, "mean_interband_ε2_from_800_to_2500_nm": 18}, "ground_state": {"method": "r²SCAN", "program": "dft", "energy_above_hull_meV_per_atom": 19, "magnetic_order": "ferromagnetic"}, "notes_on_the_results": {"notes": ["The free electrons' plasma energy is 6.48 eV (6.9 across c and 5.5 along c). The plasmon is given for light polarised across c, where the crystal conducts best. That polarisation's ε₁ first rises through zero at 2.79 eV, but with an ε₂ of 6.7 that is too damped to count as a plasmon. The lowest zero that is sharp, or has little loss, is the plasmon at 17.20 eV.", "Up to 8 eV, the mean ε₂ of the transitions between bands has a local peak of 7.9 at 3.6 eV. For light polarised across c, the ε₂ of the transitions between bands is already over 1 at 0.3 eV, the lowest energy that is looked at, so no onset is given. A clear window, in which it stays under 1 just above the plasmon, is looked for only where the plasmon lies under 5 eV.", "At 633 nm, depending on the polarisation, it reflects 59% across c and 61% along c, a contrast of 2 points.", "Between 0.5 and 5 eV, a small sphere of it in water absorbs with its most prominent peak at 2.60 eV, where its cross-section for each volume is 39 μm² per μm³ and ε is −2.8 + 6.2i for the polarisation that absorbs most. By 5 eV that cross-section has risen further, to 57. The sphere's plasmon needs ε₁ near −3.5 and a small ε₂.", "From 5.38 eV to 5.85 eV, ε₁ is negative for one polarisation and positive for another, and that is the widest of several such stretches. But to count as hyperbolic it has to be larger in size than ε₂ in both, and no such range is 0.05 eV wide. Within that stretch it comes nearest at 5.48 eV, where ε is −0.07 + 6.4i across c and 0.34 + 6.7i along c."]}, "run_times": {"this_property": ["r²SCAN single point with independent-particle optics (8 atoms, 864 k-points, 61 empty bands, k·p interpolation between the k-points, spin-polarised): 23 min on 16 vCPUs (AMD EPYC)."]}}